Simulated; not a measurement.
{"formula": "K2NaScBr6", "space_group": "P2_1/c", "property": "orbital make-up of the electronic states", "method": {"name": "r²SCAN+rVV10, with Löwdin's projections of the states", "program": "our DFT code", "known_error": "In our tests on 61 crystals, our DFT code and VASP agreed within 0.05 eV on a centre and 1 point on a share nine times in ten, but another choice of orbitals often changes a share by 10 to 60% of itself, and typically moves a centre by 0.1 eV, or by 0.3 for an early metal's d and 0.7 for a metal's p."}, "notes": ["Our DFT code projects the states on free atoms' orbitals, made orthogonal by Löwdin's method, and our own script averages over energy, so counts and shares are approximate.", "A shell's centre is the mean energy of the middle 80% of its filled states, over all its element's atoms, and its marks are the means around their 10% and 90% points. Its count includes its share of the bonds, so a formally empty shell has one too.", "Energies are from the valence-band top, and states are counted down to −17 eV. A shell may have gaps between its marks, so its centre is a mean and needn't be a level. Weight in a distant band can pull a mark far out, and the centre too.", "The shares of the highest filled and the lowest empty state are means over any states that are degenerate with them. Those within 0.3 eV can differ, since a flatter band nearby can outweigh that state.", "The rest of the states lies in shells that aren't named, such as most elements' outer s, or in no orbital, as between the atoms. Most metals' empty p shells aren't projected on, so their neighbours' counts and shares take in part of that weight.", "The d shell of Sc is wide enough to take in part of the neighbours' states, so its weight in the filled states can be too high.", "These states are calculated without spin–orbit coupling, which would split Br 4p.", "The remaining notes are on the crystal's structure and ground state.", "The gap of a halide in r²SCAN+rVV10 is typically 25 to 35% too narrow, by our tests."], "structure": {"cell": {"a": 7.322, "b": 7.793, "c": 12.869, "beta": 124.26}, "sites": [["K", "4e", 0.2215, 0.0816, 0.7508], ["Na", "2a", 0, 0, 0], ["Sc", "2d", 0.5, 0, 0.5], ["Br", "4e", 0.1544, 0.1822, 0.4527], ["Br", "4e", 0.2759, 0.7094, 0.4532], ["Br", "4e", 0.3578, 0.0179, 0.2607]], "relaxed_in": "r²SCAN+rVV10", "starting_structure": "a calculated one from the Open Quantum Materials Database"}, "values": {"filled_shells": {"K 3p": {"electrons_per_atom": 6.0, "centre_eV": -11.59, "lower_mark_eV": -11.6, "upper_mark_eV": -11.5}, "Sc 3d": {"electrons_per_atom": 1.5, "centre_eV": null, "lower_mark_eV": null, "upper_mark_eV": -1.1}, "Br 4p": {"electrons_per_atom": 5.6, "centre_eV": -1.04, "lower_mark_eV": -2.1, "upper_mark_eV": -0.1}}, "shares_within_0.3_eV_of_the_valence_band_top_percent": {"Br 4p": 99, "the rest": 1}, "shares_within_0.3_eV_of_the_conduction_band_bottom_percent": {"Sc 3d": 87, "Br 4p": 9, "the rest": 4}, "shares_of_the_highest_filled_state_percent": {"Br 4p": 99, "the rest": 1}, "shares_of_the_lowest_empty_state_percent": {"Sc 3d": 88, "Br 4p": 7, "the rest": 5}}, "ground_state": {"method": "r²SCAN+rVV10", "program": "our DFT code", "energy_above_hull_meV_per_atom": 0, "magnetic_order": "none"}, "notes_on_the_results": {"notes": ["Part of Sc 3d lies far down, among the s bands, which pull its lower mark down to −8.4 eV, and can pull its centre too, which comes out at −1.79 eV, so neither is given as a value.", "The highest energy at which K 3p holds most of the states is −11.53 eV, and the next band begins 8.55 eV above that.", "The remaining notes are on the crystal's structure and ground state.", "An estimate puts this formula's other structure higher. It rests on a stored DFT result in our DFT code's r²SCAN, shifted by a fit to the scale of our DFT code's r²SCAN+rVV10. Only the shift depends on a structure that a learned potential relaxed."]}, "run_times": {"this_property": ["Our DFT code, r²SCAN+rVV10 single point with density of states (20 atoms, 48 k-points, 336-point k-mesh for the density of states): 47 s on 16 vCPUs (Intel Xeon)."]}}